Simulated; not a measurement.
{"formula": "ScAlO3", "space_group": "R-3", "property": "band gap under pressure", "method": {"name": "r²SCAN, from cells of slightly less and more volume with the shape and atoms relaxed, at 0 K", "program": "dft", "known_error": "In our tests of r²SCAN on nine mostly stiff crystals without moments, the gap's dE/d ln V was on average 1.0 eV from the measured one and its dE/dP 7 meV per GPa, though a soft crystal's error per GPa can be many times that."}, "notes": ["The remaining notes are on the crystal's structure and ground state.", "The gap in r²SCAN is typically 20 to 30% too narrow, by our tests."], "structure": {"cell": {"a": 5.031, "c": 13.729}, "sites": [["Sc", "6c", 0, 0, 0.1382], ["Al", "6c", 0, 0, 0.347], ["O", "18f", 0.0189, 0.3776, 0.9221]], "relaxed_in": "r²SCAN", "starting_structure": "a calculated one from the Open Quantum Materials Database"}, "values": {"gap_slope_with_pressure_meV_per_GPa": 14.4, "gap_slope_with_log_volume_eV": -3.1, "least_direct_gap_slope_with_log_volume_eV": -3.13, "hydrostatic_bulk_modulus_GPa": 216}, "measured": ["Measured on ScAlO3 (GdFeO3-type perovskite, Pnma): bulk modulus 218 GPa (isothermal, from high-pressure compression).", "Measured on ScAlO3 (orthorhombic perovskite, Pnma): bulk modulus 232 GPa (298 K).", "Measured on ScAlO3 (Pnma): bulk modulus 218 GPa (isothermal equation of state from diffraction to 5.2 GPa)."], "ground_state": {"method": "r²SCAN", "program": "dft", "energy_above_hull_meV_per_atom": 70, "band_gap_eV": 5.04, "magnetic_order": "none"}, "notes_on_the_results": {"notes": ["With 2% less and more volume (steps of 0.02 in ln V), and the shape and atoms relaxed, the pressure changes by +4.48 and −4.15 GPa, which is a bulk modulus of 216 GPa. Each 1% of volume changes a by 0.30% and c by 0.41%.", "The r²SCAN gap changes by +62 meV when squeezed and by −62 meV when stretched, so dE/d ln V is −3.10 eV and dE/dP is 14.4 meV per GPa.", "The least direct gap changes by +62 meV when squeezed and by −63 meV when stretched, so its dE/d ln V is −3.13 eV and its dE/dP is 14.5 meV per GPa.", "The remaining notes are on the crystal's structure and ground state.", "Another structure of this formula, a measured one (COD 1544886) in space group Pnma, lies 55 meV per atom below the crystal."]}, "run_times": {"this_property": ["r²SCAN relaxation in a fixed cell, 5 runs (10 atoms, 432 k-points): from 6 s (1 step) to 11 s (4 steps) on 16 vCPUs (AMD EPYC), summing to 39 s.", "r²SCAN single point with band energies, 3 runs (10 atoms, 98 k-points, bands at 45 k-points): 6 to 7 s each on 4 vCPUs (AMD EPYC), summing to 20 s.", "Together these used 12 vCPU-minutes."]}}